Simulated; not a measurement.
{"formula": "Zn2NCl", "space_group": "Pna2_1", "property": "band gap", "method": {"name": "HSE06, without phonons or spin–orbit coupling, but for the values that name the coupling", "program": "dft", "known_error": "In our tests on 150 semiconductors to which it gave 1 to 4 eV, HSE06 missed the measured gap by 0.3 eV on average, and was up to about 1 eV too narrow in ionic ones."}, "values": {"band_gap_eV": 3.61, "gap_type": "direct", "valence_top_at": "Γ", "conduction_bottom_at": "Γ", "least_direct_gap_eV": 3.61, "band_gap_with_spin_orbit_eV": 3.61}, "measured": ["Measured: band gap 3.21 eV."], "structure": {"cell": {"a": 6.116, "b": 7.416, "c": 5.952}, "sites": [["Zn", "4a", 0.016, 0.025, 0], ["Zn", "4a", 0.1092, 0.6668, 0.1918], ["N", "4a", 0.0821, 0.1289, 0.725], ["Cl", "4a", 0.0856, 0.6147, 0.735]], "relaxed_in": "r²SCAN", "starting_structure": "a calculated one from the Materials Project"}, "ground_state": {"method": "r²SCAN", "program": "dft", "energy_above_hull_meV_per_atom": 0, "band_gap_eV": 2.62, "magnetic_order": "none"}, "notes_on_the_results": {"notes": ["Spin–orbit coupling doesn't change the gap in r²SCAN on this structure, and so is taken not to change HSE06's."]}, "run_times": {"this_property": ["HSE06 single point with band energies (16 atoms, 32 k-points, bands at 1 k-point): 68 s on 16 vCPUs (Intel Xeon).", "r²SCAN+SOC single point with band energies (16 atoms, 36 k-points, with a search for the band edges): 8.5 min on 16 vCPUs (Intel Xeon).", "Together these used 2.6 vCPU-hours.", "Of these, the runs added for a study of the band edges with spin–orbit coupling used 2.3 vCPU-hours."]}}